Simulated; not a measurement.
{"formula": "ScRhGa2", "space_group": "Cmcm", "property": "surface energy and work function", "of": {"face": "(0 1 0)", "termination": "Sc, with 2 Ga at 0.50 Å beneath it as cut"}, "method": {"name": "r²SCAN on a slab", "program": "dft", "known_error": "In our r²SCAN tests, work functions were 0.2 eV too low on average and up to 0.7 (37 faces of 16 crystals), and five elements' mean surface energies within 21% of measurement; compounds' are untested."}, "notes": ["The surface stress is rough: in our test on one face of a metal, it went from 0.8 to 1.9 N/m with the mesh and the thickness.", "The cut breaks 29.2 Sc–Ga (3.21 to 3.22 Å), 7.3 Ga–Ga (2.64 Å), 7.3 Sc–Rh (2.73 Å) and 7.3 Sc–Sc (3.61 Å) bonds per nm², for the two new faces together.", "The slab is bare and stoichiometric. A learned potential (PET-OMat) chose its cut and starting positions, from which r²SCAN relaxed it. A reconstruction may have been missed, and no other thickness was tried."], "values": {"surface_energy_J_per_m2": 1.27, "work_function_eV": 3.51, "tensile_surface_stress_averaged_over_directions_N_per_m": 0.4, "outer_atoms_move_out_from_slab_middle_A": {"Sc": -0.31}}, "structure": {"cell": {"a": 4.209, "b": 9.634, "c": 6.514}, "sites": [["Sc", "4c", 0, 0.0809, 0.25], ["Rh", "4c", 0, 0.7978, 0.25], ["Ga", "8f", 0, 0.3676, 0.0511]], "relaxed_in": "r²SCAN", "starting_structure": "a calculated one from the Open Quantum Materials Database", "slab": {"atoms": 24, "thickness_A": 14.5, "surface_cell": {"a": 4.21, "b": 6.51, "gamma": 90.0}}}, "ground_state": {"method": "r²SCAN", "program": "dft", "energy_above_hull_meV_per_atom": 24, "magnetic_order": "none"}, "notes_on_the_results": {"notes": ["The remaining notes are on the crystal's structure and ground state.", "The crystal's relaxation began in space group P2_1/m with 8 atoms in the primitive cell, and ended within 0.03 Å of the higher symmetry of space group Cmcm."]}, "run_times": {"this_property": ["The learned potential PET-OMat, first guess at the structure, which DFT may not use (8 atoms): 8 s on 4 vCPUs (AMD EPYC).", "The learned potential PET-OMat, screening and relaxations of candidate slabs, 3 runs (at most 112 atoms): from 27 s (1 face) to 2.8 min (13 faces) on 16 vCPUs (Intel Xeon), summing to 4.4 min.", "r²SCAN relaxation in a fixed cell, 3 runs (cell with vacuum): from 26 s (16 atoms, 63 k-points, 4 steps) to 39 s (24 atoms, 45 k-points, 5 steps) on 16 vCPUs, summing to 95 s.", "r²SCAN single point, 6 runs: from 9 s (8 atoms, 1,430 k-points) to 30 s (24 atoms, 91 k-points, cell with vacuum) on 16 vCPUs (AMD EPYC), summing to 1.8 min.", "Together these used 2.1 vCPU-hours.", "These runs were for 3 cuts of its faces together."]}}